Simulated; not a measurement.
{"material": "amorphous SiO₂/largely crystalline HfO₂ with an oxide layer of Nd", "family": "dipole layers between amorphous silica and largely crystalline hafnia", "design": {"dopant": "Nd", "codopant": null, "share": 50}, "added_cations_1e14_per_cm2": {"Nd": 7.26}, "method": "Learned potentials made this structure. NEP89 quenched the two films, and PET-MAD relaxed them, and then, with every mass set to 25 u, melted the middle of the stack at 5000 K, held it at 3200 K for 4.5 ps, cooled it to 1400 K in 9 ps and then to 100 K, and relaxed it. r²SCAN in our DFT code at 500 eV (PAW, Γ point, dipole correction) then relaxed it for up to 12 steps, towards 0.12 eV/Å. Atoms tagged 0 stayed where the potentials put them, and those tagged 2 moved as one body. The undoped stacks' and crystalline oxides' values were calculated beforehand in our DFT code, with the same PAW files. A threshold shift is the vacuum step of a blank, which is the same stack with a layer of HfO₂, less this stack's. The learned potential is poor for open 4f shells, so it melted La in place of Nd, and only the DFT relaxation tells the two apart. There Nd is trivalent, with its 4f electrons held in the core, so their levels are left out of the gap.", "check_against_measurements": "This method missed its check: for six elements, differences between mean shifts were 0.32 V off, where 0.25 was allowed and predicting no change gives 0.44. That supports a large change's direction, and not its size. The other quantities are unchecked. No measured shift was compared for Nd.", "limits": "There is no silicon channel, gate metal or fixed charge, and the layer was put at the interface by hand. The potentials have no explicit long-range electrostatics. PET-MAD's energies favour large dipoles more than r²SCAN's do, so it probably exaggerates differences between layers. The slab's free faces can set its gap. The melt's height is fixed by an assumed volume for each oxide, which the added thickness mostly repeats.", "note": "This is one small glass. Its step scatters from glass to glass by 0.6 to 1.2 V, depending on the layer, so only the mean of many is a prediction. A state's shares are as our DFT code divides it among the atoms, and another division would give other shares.", "caution": "Some of these results are doubtful; see the notes after them.", "zero_of_the_shifts": "The blank only adds HfO₂ to HfO₂, which should shift nothing, yet its vacuum step lies 0.26 ± 0.05 V from that of the stack with no layer, for an unknown cause. So the zero of these shifts is unsure by about that much, and those from the blank were mostly more negative than the measured ones.", "threshold_shift_of_all_cells_V": {"mean": -0.508, "standard_error": 0.069, "cells": 127, "mean_from_the_stack_with_no_layer": -0.242}, "r2SCAN": {"vacuum_step_hafnia_less_silica_eV": -0.596, "slab_gap_eV": 4.427, "highest_filled_state_shares": {"O": 0.95, "Si": 0.0, "Hf": 0.04, "Nd": 0.01}, "lowest_empty_state_shares": {"O": 0.47, "Si": 0.04, "Hf": 0.41, "Nd": 0.08}, "threshold_shift_V": -0.774, "largest_force_left_eV_per_angstrom": 0.068, "dopants": {"Nd": {"effective_coordination_number": 5.21, "oxygen_bond_angstrom": 2.381, "share_of_its_oxygens_on_Si": 0.44, "share_of_its_oxygens_on_Hf": 0.62}}, "Si_O_Si_bridges": 42, "oxygens_on_one_Si": 13, "O_O_bonds": 0}, "structure_from_the_learned_potentials": {"cell_angstrom": [10.5, 10.5, 29.0], "elements": "O O Si O O O O Si Si O O Si O O O Si O O Si Si Si O O Si O O O Si O O Si Si O O O O O Si Si O O O Si Si O O Si O O Si O O O O O O O O O Si O Si Si O O O O Si Si O O Si Hf O O O Hf Hf O O O Hf O Hf O Hf Hf O O Hf Hf O O O O Hf O O O O Hf Hf O Hf Hf O O O O O O O O O Hf Hf Hf Hf O O O O O Hf O O Hf O O O O Hf O O O Hf Hf O O O Hf O O O Nd Nd Nd O Nd Nd O Nd O O O O O O O O O Nd Nd O", "tags": "10001011101011000110110111110011001110110101000100010101111001010000100011221212111121222222212221121212211211221112122212211111111212221122122111111111111111111111", "positions_angstrom": [[9.085, 0.107, 13.975], [0.514, 7.755, 7.92], [7.578, 5.099, 5.959], [5.448, 2.96, 7.313], [4.465, 7.4, 14.831], [6.96, 9.418, 5.742], [9.07, 8.054, 11.965], [8.928, 1.392, 13.02], [2.597, 0.516, 9.379], [1.35, 4.02, 5.374], [3.467, 10.076, 15.499], [0.034, 3.964, 6.359], [1.161, 1.093, 9.898], [0.397, 4.618, 11.907], [3.249, 5.728, 5.605], [6.077, 6.374, 8.212], [7.47, 6.648, 5.385], [9.777, 6.744, 9.664], [9.883, 0.563, 10.14], [3.808, 7.034, 6.369], [4.361, 3.884, 11.265], [10.021, 1.196, 11.734], [5.039, 7.69, 5.54], [5.982, 2.212, 13.351], [10.297, 9.401, 10.272], [8.188, 0.565, 10.424], [3.195, 10.209, 10.708], [5.71, 6.573, 11.2], [6.71, 7.757, 7.646], [0.316, 5.029, 7.55], [7.124, 10.231, 9.559], [1.922, 9.841, 15.14], [4.504, 6.445, 7.743], [2.979, 3.756, 7.446], [7.386, 1.764, 12.633], [0.451, 1.055, 18.872], [9.525, 2.681, 13.84], [4.164, 3.02, 8.27], [9.185, 8.133, 10.305], [6.872, 6.824, 12.263], [4.05, 3.232, 5.122], [1.681, 5.794, 9.639], [5.555, 2.891, 5.707], [7.92, 7.704, 13.16], [9.461, 0.794, 8.553], [3.743, 1.508, 8.678], [9.966, 0.881, 7.023], [7.836, 8.722, 9.619], [0.534, 10.145, 6.711], [2.902, 4.169, 5.854], [2.411, 9.718, 8.45], [6.308, 6.146, 9.769], [6.595, 4.036, 5.194], [2.758, 4.14, 11.475], [0.008, 2.388, 6.747], [4.216, 9.414, 12.757], [1.998, 6.724, 12.124], [4.955, 5.28, 11.805], [4.709, 7.815, 10.865], [0.559, 6.25, 8.561], [9.084, 4.483, 5.793], [4.564, 9.408, 11.194], [1.488, 8.949, 7.364], [4.592, 3.724, 9.672], [8.576, 0.774, 6.213], [6.12, 1.372, 5.532], [6.996, 5.216, 7.494], [7.029, 0.372, 6.468], [1.613, 5.399, 11.253], [2.605, 8.134, 6.478], [6.599, 0.377, 8.092], [6.583, 7.89, 6.021], [5.108, 9.328, 14.546], [2.888, 9.157, 20.168], [6.565, 5.658, 23.87], [1.646, 0.41, 22.064], [4.071, 3.733, 19.666], [2.757, 9.157, 22.346], [5.605, 0.933, 14.32], [9.423, 3.909, 21.866], [6.283, 0.53, 18.404], [5.037, 6.851, 16.662], [8.536, 4.049, 18.101], [2.001, 5.974, 17.978], [4.123, 2.16, 23.834], [1.574, 9.811, 18.577], [0.171, 0.407, 23.451], [4.176, 0.411, 21.87], [9.372, 2.16, 23.825], [2.76, 2.16, 22.355], [8.007, 5.658, 22.342], [9.37, 5.663, 23.821], [6.567, 9.153, 23.87], [2.978, 2.133, 20.289], [1.314, 2.158, 23.878], [5.422, 0.405, 23.455], [4.174, 3.907, 21.871], [6.102, 8.89, 16.494], [0.51, 5.757, 19.473], [6.893, 3.906, 22.063], [4.226, 7.637, 19.798], [5.42, 7.405, 23.448], [0.193, 9.271, 20.062], [5.421, 3.906, 23.456], [8.009, 2.157, 22.348], [3.422, 7.564, 17.937], [4.726, 2.778, 17.905], [1.644, 3.908, 22.065], [5.551, 2.219, 20.223], [6.015, 4.478, 19.226], [9.421, 7.407, 21.859], [6.893, 0.407, 22.061], [3.328, 5.726, 20.028], [1.026, 10.016, 16.488], [6.799, 2.586, 18.567], [0.168, 3.908, 23.454], [6.913, 9.064, 18.502], [2.757, 5.66, 22.348], [1.313, 5.661, 23.872], [9.425, 0.412, 21.863], [6.681, 5.71, 16.543], [4.171, 7.406, 21.864], [6.566, 2.154, 23.874], [4.504, 0.592, 19.734], [8.356, 2.041, 20.0], [2.332, 3.508, 14.671], [9.316, 0.239, 19.681], [8.39, 5.883, 20.27], [3.214, 0.405, 18.184], [1.512, 8.324, 14.564], [5.906, 7.173, 18.638], [0.168, 7.408, 23.446], [8.135, 9.066, 20.198], [1.64, 7.408, 22.054], [4.123, 9.156, 23.821], [8.007, 9.157, 22.34], [7.439, 5.664, 18.536], [7.374, 2.383, 16.565], [6.891, 7.407, 22.053], [1.315, 9.155, 23.87], [9.856, 7.408, 19.748], [9.372, 9.159, 23.816], [4.122, 5.661, 23.826], [1.573, 0.279, 13.842], [1.246, 2.632, 12.886], [2.536, 5.829, 14.511], [7.698, 0.364, 15.797], [6.228, 3.556, 14.191], [10.064, 7.859, 16.142], [10.417, 3.551, 19.595], [4.846, 2.607, 12.159], [8.022, 4.24, 15.263], [5.449, 9.256, 19.948], [5.776, 10.166, 10.478], [8.704, 6.923, 14.338], [8.583, 7.398, 18.096], [0.905, 5.946, 16.266], [8.668, 10.067, 17.815], [3.615, 5.427, 16.586], [2.189, 3.912, 18.361], [0.825, 7.857, 18.141], [1.328, 9.018, 12.283], [3.012, 2.355, 16.653], [6.984, 8.88, 13.782]]}, "structure_after_r2SCAN": {"cell_angstrom": [10.5, 10.5, 29.0], "elements": "O O Si O O O O Si Si O O Si O O O Si O O Si Si Si O O Si O O O Si O O Si Si O O O O O Si Si O O O Si Si O O Si O O Si O O O O O O O O O Si O Si Si O O O O Si Si O O Si Hf O O O Hf Hf O O O Hf O Hf O Hf Hf O O Hf Hf O O O O Hf O O O O Hf Hf O Hf Hf O O O O O O O O O Hf Hf Hf Hf O O O O O Hf O O Hf O O O O Hf O O O Hf Hf O O O Hf O O O Nd Nd Nd O Nd Nd O Nd O O O O O O O O O Nd Nd O", "tags": "10001011101011000110110111110011001110110101000100010101111001010000100011221212111121222222212221121212211211221112122212211111111212221122122111111111111111111111", "positions_angstrom": [[8.966, 0.37, 13.885], [0.514, 7.755, 7.92], [7.578, 5.099, 5.959], [5.448, 2.96, 7.313], [4.514, 7.733, 14.7], [6.96, 9.418, 5.742], [9.085, 8.101, 11.891], [8.897, 1.618, 12.872], [2.613, 0.528, 9.346], [1.35, 4.02, 5.374], [3.56, 10.402, 15.279], [0.034, 3.964, 6.359], [1.194, 1.104, 9.873], [0.365, 4.9, 11.933], [3.249, 5.728, 5.605], [6.077, 6.374, 8.212], [7.47, 6.648, 5.385], [9.791, 6.758, 9.644], [9.928, 0.621, 10.14], [3.808, 7.034, 6.369], [4.285, 3.992, 11.211], [10.052, 1.432, 11.648], [5.039, 7.69, 5.54], [6.042, 2.467, 13.134], [10.371, 9.45, 10.276], [8.254, 0.555, 10.448], [3.269, 10.208, 10.611], [5.789, 6.594, 11.217], [6.71, 7.757, 7.646], [0.316, 5.029, 7.55], [7.188, 10.263, 9.55], [2.027, 10.252, 14.89], [4.504, 6.445, 7.743], [2.979, 3.756, 7.446], [7.412, 2.05, 12.351], [0.581, 1.694, 18.535], [9.432, 2.925, 13.749], [4.164, 3.02, 8.27], [9.246, 8.178, 10.265], [6.978, 6.69, 12.295], [4.05, 3.232, 5.122], [1.712, 5.859, 9.616], [5.555, 2.891, 5.707], [7.926, 7.822, 13.046], [9.461, 0.794, 8.553], [3.743, 1.508, 8.678], [9.966, 0.881, 7.023], [7.908, 8.762, 9.544], [0.534, 10.145, 6.711], [2.902, 4.169, 5.854], [2.411, 9.718, 8.45], [6.338, 6.158, 9.766], [6.595, 4.036, 5.194], [2.685, 4.233, 11.445], [0.008, 2.388, 6.747], [4.159, 9.598, 12.689], [2.085, 6.916, 12.048], [4.875, 5.382, 11.753], [4.873, 7.902, 10.915], [0.559, 6.25, 8.561], [9.084, 4.483, 5.793], [4.655, 9.488, 11.177], [1.488, 8.949, 7.364], [4.538, 3.807, 9.627], [8.576, 0.774, 6.213], [6.12, 1.372, 5.532], [6.996, 5.216, 7.494], [7.029, 0.372, 6.468], [1.624, 5.572, 11.249], [2.605, 8.134, 6.478], [6.599, 0.377, 8.092], [6.583, 7.89, 6.021], [5.24, 9.662, 14.405], [2.999, 9.774, 19.883], [6.709, 6.3, 23.585], [1.79, 1.052, 21.779], [4.234, 4.365, 19.445], [2.901, 9.798, 22.061], [5.774, 1.206, 14.152], [9.566, 4.55, 21.581], [6.467, 1.146, 18.107], [5.081, 7.231, 16.503], [8.74, 4.665, 17.896], [2.039, 6.588, 17.828], [4.266, 2.802, 23.55], [1.682, 10.397, 18.297], [0.314, 1.048, 23.167], [4.32, 1.052, 21.585], [9.515, 2.801, 23.541], [2.904, 2.801, 22.07], [8.15, 6.299, 22.058], [9.513, 6.304, 23.537], [6.71, 9.794, 23.586], [3.127, 2.748, 20.001], [1.457, 2.8, 23.594], [5.565, 1.046, 23.17], [4.317, 4.548, 21.586], [6.283, 9.441, 16.237], [0.602, 6.406, 19.331], [7.036, 4.547, 21.779], [4.346, 8.275, 19.525], [5.564, 8.046, 23.164], [0.314, 9.924, 19.793], [5.564, 4.547, 23.171], [8.152, 2.798, 22.063], [3.504, 8.128, 17.691], [4.774, 3.282, 17.751], [1.787, 4.549, 21.78], [5.716, 2.841, 20.007], [6.137, 5.087, 18.911], [9.564, 8.048, 21.574], [7.037, 1.048, 21.776], [3.447, 6.346, 19.758], [1.1, 10.518, 16.203], [6.938, 3.208, 18.342], [0.312, 4.549, 23.169], [7.036, 9.635, 18.23], [2.9, 6.301, 22.064], [1.456, 6.302, 23.588], [9.568, 1.053, 21.579], [6.754, 6.166, 16.29], [4.315, 8.047, 21.58], [6.709, 2.796, 23.59], [4.636, 1.255, 19.42], [8.502, 2.666, 19.734], [2.245, 3.954, 14.616], [9.452, 0.872, 19.373], [8.469, 6.54, 19.992], [3.311, 0.977, 17.888], [1.567, 8.719, 14.367], [6.03, 7.749, 18.397], [0.312, 8.049, 23.161], [8.272, 9.691, 19.908], [1.783, 8.05, 21.769], [4.267, 9.797, 23.536], [8.15, 9.798, 22.056], [7.603, 6.25, 18.225], [7.469, 3.083, 16.366], [7.034, 8.048, 21.768], [1.458, 9.796, 23.586], [9.945, 8.056, 19.492], [9.516, 9.8, 23.531], [4.265, 6.302, 23.541], [1.664, 0.628, 13.554], [1.156, 2.948, 12.943], [2.55, 6.268, 14.443], [7.698, 1.029, 15.696], [6.265, 3.854, 13.887], [10.131, 8.451, 15.922], [10.489, 4.196, 19.364], [4.796, 2.702, 12.049], [7.998, 4.768, 14.861], [5.557, 9.896, 19.624], [5.848, 10.261, 10.47], [8.715, 7.2, 14.32], [8.69, 7.993, 17.793], [0.97, 6.538, 16.098], [8.82, 10.632, 17.521], [3.661, 5.844, 16.514], [2.115, 4.512, 18.211], [0.903, 8.454, 17.91], [1.558, 9.256, 12.106], [2.868, 2.994, 16.68], [6.912, 9.019, 13.388]]}, "notes_on_the_results": {"known_limit": "Where our DFT code holds a lanthanide's 4f shell in the core, it uses pslibrary's PAW files with an added f projector. That projector was set by agreement with VASP, so a repeat in VASP isn't wholly independent. "}, "run_times": ["melt and quench of 2 cells with the learned potential PET-MAD, 64 runs (164 atoms): 2,869 to 5,592 s each on 4 vCPUs (AMD EPYC, Intel Xeon).", "r²SCAN relaxation in our DFT code, 127 runs (164 atoms): 146 to 1,504 s each on 16 vCPUs (AMD EPYC, Intel Xeon).", "HSE06 single point in our DFT code, 4 runs (164 atoms): 504 to 680 s each on 16 vCPUs (AMD EPYC, Intel Xeon)."]}